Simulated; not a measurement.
{"step": "NH* + O* → OH* + N*", "face": "Ir(100)", "about": "Part of a network of reactions for the thermal atomic layer deposition of Ir on itself. The slab was cut from the crystal at rev-vdW-DF2's lattice (a = 3.859 Å), and is 7.7 Å thick, with its lowest 60% of atoms held. In rev-vdW-DF2 its surface energy is 22% above that of the lowest face that was tried, (111). In rev-vdW-DF2's tests of this slab with Cl, CO and an adatom, a finer k-mesh than the energies' moved an energy of adsorption by up to 0.009 eV (0.5%), a wider cell (where the site was the same) by 0.02 eV (0.9%), and more held layers by 0.06 eV (3.3%), where the percentages are of those energies' mean size. This face is as it was cut. A real clean Ir(100) takes on a denser, nearly hexagonal top layer, which many adsorbates undo, and which wasn't calculated.", "method": "Plane-wave PAW DFT in our DFT code. rev-vdW-DF2 made the structures and vibrations, from starts that learned potentials proposed, and r²SCAN+rVV10, optB88-vdW and RPBE are single points on those structures. optB88-vdW is close kin to rev-vdW-DF2, so their agreement shows little, and RPBE has no dispersion, so it binds large fragments too weakly. A star marks what is adsorbed. Each fragment is alone in its cell on a clean face, where a film that grows is crowded and rough. Energies are electronic, with no zero-point energy unless they say so. The slab is Ir80, with its lowest 48 atoms held, in a cell of 1.19 nm² by 22.5 Å, with a dipole correction. Its k-mesh is 2×2 shifted for structures and 3×3 shifted for energies, which are extrapolated from a Gaussian smearing of 0.2 eV. Each energy had a search for lower electronic states. rev-vdW-DF2's also tested for a magnet, and the other methods have spin only where it found one. Wavenumbers are with the slab held still, so by the reduced mass the stretch of a bond to one of its atoms is too low, by up to about half where that atom is much the lighter. Reactants and products are each at their lowest found, and apart, from runs that aren't among those timed here. Atoms count as bonded within 1.22 times the sum of their covalent radii plus 0.1 Å, and hollows of different stacking aren't told apart.", "search": "The learned potential PET-MAD began 18 scans and 40 guesses with the bonds half made, and refined the lowest, which it also tried at 24 other places. Another learned potential climbed from 32 copies of the lowest tops. DFT tried 1 of the lowest paths, and a lower one may exist. Moves between sites and conformers are taken to be faster than the step. One calculator jumped between all these structures, which is the likely cause of any warning on its trajectory's energy.", "known_errors": ["Against 15 barriers of small molecules on Ru, Rh, Ir and NiAl, derived from measurements (three are those of functionals that match molecular beams, one of them RPBE), the mean absolute error was 0.41 eV (46% of the mean size) in rev-vdW-DF2, 0.50 (55%) in r²SCAN+rVV10, 0.35 (39%) in optB88-vdW and 0.16 (18%) in RPBE. On average rev-vdW-DF2 put the 7 from the gas 0.56 eV (77%) too low, the 5 splittings on the surface 0.29 eV (31%) too low and the 3 recombinations 0.28 eV (22%) too high. In rev-vdW-DF2, 29 differences between them of over 0.2 eV (0.87 on average) were 58% off, and 86% had the right sign. So rev-vdW-DF2 missed our pass mark (0.2 eV and 25%, with differences under 50% off and 85% right in sign). RPBE met it. Trends between faces are barely tested. No measured case had a halogen, a precursor or a large ligand, or was on Mo or a silicide.", "A random 162 steps were searched again on PET-MAD alone, about three times as hard and from another seed. In rev-vdW-DF2 its top was over 0.1 eV lower (about 14% of a typical barrier) in 24, and that much higher in 11. Only 10 of the lower ones were converged saddles that lead to the products, and those were at most 0.5 eV lower.", "As a test of the program alone, VASP made r²SCAN+rVV10 single points on the same structures for 1099 steps of smaller fragments without spin. Its barriers differed from our DFT code's by a mean 0.004 eV (0.6% of their mean size), and by at most 0.03."], "outcome": "The top is a saddle that was converged on DFT's forces, with a negative curvature along its mode. DFT relaxations from its two sides gave the structures before and after it. Those could stop at 0.05 eV/Å, so either may be a shelf and no true minimum.", "top_above_the_reactants_eV": {"rev-vdW-DF2": 0.46, "r²SCAN+rVV10": 0.51, "optB88-vdW": 0.46, "RPBE": 0.43, "range": "0.08 eV, 17% of their mean size (0.05 eV without RPBE)"}, "reaction_energy_eV": {"rev-vdW-DF2": 0.25, "r²SCAN+rVV10": 0.25, "optB88-vdW": 0.26, "RPBE": 0.18, "range": "0.08 eV, 34% of their mean size (0.01 eV without RPBE)", "signs": "agree"}, "rates": {"about": "By transition-state theory, at kT/h over the highest in free energy of the top and the two sides, with no tunnelling, diffusion or count of equivalent paths. Where two fragments meet, a constant is per site, and is to be multiplied by both coverages. The adsorbate's atoms vibrate harmonically on a rigid slab, with imaginary modes and those under 50 cm⁻¹ raised to that, which understates the entropy of what is loosely bound.", "°C": [200, 300, 400], "forward": {"rev-vdW-DF2_zero_point_change_to_the_top_eV": -0.1, "rev-vdW-DF2_prefactor_over_the_top_at_300_°C_per_s": "2.8e+12", "log10_rate_constant_per_s": {"rev-vdW-DF2": [8.6, 9.3, 9.8], "r²SCAN+rVV10": [8.1, 8.9, 9.4], "optB88-vdW": [8.6, 9.3, 9.8], "RPBE": [8.9, 9.5, 10.0], "range": [0.8, 0.6, 0.6], "range_without_RPBE": [0.5, 0.4, 0.4]}}, "backward": {"rev-vdW-DF2_zero_point_change_to_the_top_eV": -0.08, "rev-vdW-DF2_prefactor_over_the_top_at_300_°C_per_s": "1.5e+12", "log10_rate_constant_per_s": {"rev-vdW-DF2": [10.8, 11.0, 11.2], "r²SCAN+rVV10": [10.3, 10.6, 10.8], "optB88-vdW": [11.0, 11.1, 11.3], "RPBE": [10.4, 10.7, 10.9], "range": [0.7, 0.5, 0.5], "range_without_RPBE": [0.7, 0.5, 0.5]}}}, "in_rev-vdW-DF2": {"apart": {"NH*": "N to 4 Ir", "O*": "O to 2 Ir", "N*": "N to 4 Ir", "OH*": "O to 2 Ir"}, "along_the_path": {"before": {"eV_against_the_top_on_the_structures_mesh": -0.27, "parting_N1–H2_Å": 1.03, "forming_H2–O3_Å": 2.82, "bonded": "N to 2 Ir; O to 2 Ir"}, "top": {"eV_against_the_top_on_the_structures_mesh": 0.0, "parting_N1–H2_Å": 1.24, "forming_H2–O3_Å": 1.25, "bonded": "N to 2 Ir; O to 2 Ir"}, "after": {"eV_against_the_top_on_the_structures_mesh": -0.28, "parting_N1–H2_Å": 1.98, "forming_H2–O3_Å": 0.99, "bonded": "N to 2 Ir; O to 2 Ir"}}, "at_the_top": {"bonds_to_the_slab_Å": {"N1–Ir(s)": [1.9, 1.9], "O3–Ir(s)": [2.02, 2.02]}, "own_bonds_Å": {"N1–H2": 1.24, "H2–O3": 1.25}, "bader_charge_e": -1.14, "bader_charges_e": {"N1": -0.81, "H2": 0.52, "O3": -0.84}, "work_function_eV": {"clean": 5.81, "with_it": 5.84}, "d_band_centre_of_the_bonded_atoms_when_clean_eV": -2.02, "largest_move_of_a_slab_atom_Å": 0.15, "wavenumbers_cm-1": "1136i 274 378 491 523 561 655 1232 1413", "structure_Å": "N1 0.00 0.00 1.35; H2 0.00 -1.16 1.77; O3 0.00 -2.38 1.49; Ir(s) -1.44 0.25 0.13; Ir(s) 1.44 0.25 0.13; Ir(s) -1.44 -2.54 0.08; Ir(s) 1.44 -2.54 0.08"}}, "run_times": ["a search for a fragment's poses with the learned potential PET-MAD (82 atoms): 121 s on 16 vCPUs (AMD EPYC).", "a search for a step's saddles with the learned potential PET-MAD (83 atoms): 1,108 s on 16 vCPUs (Intel Xeon).", "rev-vdW-DF2 search for a saddle and its ends in our DFT code, with the learned potential PET-MAD choosing the steps (83 atoms): 527 s on 16 vCPUs (AMD EPYC).", "rev-vdW-DF2 relaxation of a slab in our DFT code (80 atoms): 58 s on 16 vCPUs (Intel Xeon).", "rev-vdW-DF2 single point on a slab in our DFT code, with a search for lower electronic states, 3 runs (80 to 83 atoms): 42 to 748 s each on 16 vCPUs (AMD EPYC, Intel Xeon).", "r²SCAN+rVV10 single point on a slab in our DFT code, with a search for lower electronic states, 2 runs (80 to 83 atoms): 184 to 384 s each on 16 vCPUs (AMD EPYC, Intel Xeon).", "optB88-vdW single point on a slab in our DFT code, with a search for lower electronic states, 2 runs (80 to 83 atoms): 99 to 113 s each on 16 vCPUs (Intel Xeon).", "RPBE single point on a slab in our DFT code, with a search for lower electronic states, 2 runs (80 to 83 atoms): 41 to 84 s each on 16 vCPUs (AMD EPYC, Intel Xeon).", "searches for saddles and their ends with a learned potential, and not DFT (83 atoms): 16 s on one shared H100.", "rev-vdW-DF2 force constants of an adsorbate by finite differences in our DFT code (83 atoms): 666 s on 16 vCPUs (Intel Xeon)."]}